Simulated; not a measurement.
{"material": "TaIr₃ on GaN(000-1)", "family": "contacts to nitride semiconductors", "design": {"semiconductor": "GaN", "face": "(000-1)", "contact": "TaIr3"}, "name": "TaIr₃ on GaN(000-1)", "semiconductor": "GaN", "semiconductor_face": "(000-1)", "contact": "TaIr3", "contact_structure": "relaxed from COD 1538001", "contact_space_group": "Pm-3m", "spin": "none, so any magnetic order is left out", "terminating_element": null, "segregated_element": null, "method": "Periodic cells of alternating semiconductor and contact, each with two interfaces and its own orientation of the contact, which takes the strain. The learned potential PET-MAD chose each cell's endings and arrangement. Our DFT code then relaxed all but the semiconductor's middle in r²SCAN (PAW, 480 eV). A barrier joins r²SCAN's Fermi level to the bulk's HSE06 band edges through the electrostatic potential in that middle, with spin–orbit coupling in the valence edge. It is the named face's, and the interface energy is the mean of that face's and the opposite one's. The interface energy is against the bulk semiconductor and the strained contact, whose strain energy is the learned potential's, at the chemical potentials given, which are in the middle of any range that is left free, and against the pure element for any added atoms. That with no reservoir has each cell at the potentials that favour it least, of those that the two crystals allow. A relaxation has settled once its forces are under 0.12 eV/Å and the next step promises under 0.03 eV, or once they are under 0.35 eV/Å and two steps have gained under 0.03 eV.", "check_against_measurements": {"summary": "This method failed its comparison with measurements on such contacts. Against published electron barriers of 13 contacts on GaN and AlN, it was 1.16 eV off (root mean square), though studies of n-type and p-type layers differ by more than that among themselves. Within one study, the difference between two contacts was 1.00 eV off, which is worse than the 0.42 eV of predicting none. AlGaN₂, BN, most compounds and interface energies are unchecked. That comparison came before the search was made to favour stoichiometric faces, and a rerun of most of its cases was still worse than predicting none. The calculated gaps of GaN and AlN are 3.15 and 5.61 eV, against a measured 3.43 (Liu et al., MRS Proceedings) and 6.02 (Physical Review B 82, 075208, 2010). So these values are this method's, and aren't known to be a real contact's.", "properties": {}}, "notes": ["with one cell, the barrier is that of the arrangement found, and another search could give a different one", "on this polar face the barrier is rough, as the potential's slope in the semiconductor's middle is followed in a straight line to the face", "every interface is clean and at 0 K; the search lets the outer 3 to 4 Å of each crystal mix, which for a reactive metal can take up most or all of the contact, as that may be only 11 Å thick", "the search is short and can miss the lowest arrangement, and the barriers have no image lowering or band bending", "the k-mesh is shifted to leave out the zone's centre, so states at a band's very edge aren't sampled; a negative barrier means that the Fermi level lies in the band, and its size is rough", "VASP supplied the band edges' small steps from the k-mesh to the true extrema, and the spin–orbit shift", "in choosing the cells, any more or less N than a stoichiometric face has was priced at whichever end of the semiconductor's range of chemical potentials favours it least", "the search could add or remove outer atoms, so the element that meets the contact needn't be the one that usually ends this face"], "electron_barrier_eV": 2.27, "hole_barrier_eV": 0.89, "hse06_band_gap_eV": 3.15, "interface_energy_J_per_m2": 1.82, "interface_energy_with_no_reservoir_J_per_m2": 2.21, "values_are": "means over the cells", "cells_without_a_result": 0, "barrier_standard_error_eV": 0.27, "barrier_standard_error_is": "from the 0.27 eV by which such a contact's cells usually scatter", "chemical_potentials_against_the_elements_eV": {"Ga": -0.65, "N": -0.65, "Ta": -1.5, "Ir": -0.5}, "cells": [{"contact_face": "(111)", "contact_strains_percent": [0.2, 0.2], "area_angstrom2": 26.4, "formula": "Ga26Ir18N24Ta6", "electron_barrier_eV": 2.27, "hole_barrier_eV": 0.89, "interface_energy_J_per_m2": 1.82, "rough_electron_barrier_at_the_opposite_face_eV": 1.45, "k_mesh": [6, 6, 1], "largest_force_eV_per_angstrom": 0.065, "relaxation_settled": true, "thickest_mixed_layer_angstrom": 0.0, "contact_atoms": 24, "contact_atoms_over_3.6_angstrom_from_the_semiconductors": 17, "structure_from_the_learned_potential": {"lattice_angstrom": [[4.783, 2.761, 0.0], [-4.783, 2.761, 0.0], [-1.594, -0.902, 36.254]], "species": ["Ta", "Ir", "Ir", "Ir", "Ir", "Ir", "Ir", "Ta", "N", "Ga", "Ga", "Ga", "N", "N", "Ga", "Ga", "Ga", "N", "N", "N", "Ga", "Ga", "Ga", "N", "N", "N", "Ga", "Ga", "Ga", "N", "N", "N", "Ga", "Ga", "Ga", "N", "N", "N", "Ga", "Ga", "Ga", "N", "N", "N", "Ga", "Ga", "Ga", "N", "N", "N", "Ga", "Ga", "Ga", "N", "N", "N", "Ga", "Ga", "Ta", "Ir", "Ir", "Ir", "Ir", "Ir", "Ir", "Ta", "Ir", "Ir", "Ta", "Ir", "Ir", "Ir", "Ta", "Ir"], "cartesian_positions_angstrom": [[-0.006, 3.677, -15.314], [0.006, 0.912, -15.38], [-2.399, 2.305, -15.381], [2.382, 2.288, -15.381], [-0.781, 5.069, -13.169], [-0.819, 2.31, -13.167], [1.588, 3.653, -13.168], [1.591, 0.916, -13.179], [1.594, 0.917, -10.151], [-0.032, 5.48, -10.738], [-1.542, 2.749, -10.734], [1.579, 2.808, -10.734], [3.19, 3.678, -10.032], [0.001, 3.679, -9.986], [-1.594, 0.917, -8.092], [0.0, 3.679, -8.067], [1.594, 0.916, -8.13], [1.598, 2.745, -7.462], [-1.607, 2.76, -7.462], [4.79, 2.767, -7.462], [-1.599, 2.761, -5.508], [0.004, 0.003, -5.508], [1.596, 2.755, -5.508], [-3.188, 3.68, -4.866], [3.188, 3.68, -4.873], [-0.0, 3.68, -4.876], [-3.188, 3.682, -2.917], [3.188, 3.682, -2.917], [0.0, 3.682, -2.917], [-1.594, 2.761, -2.277], [0.0, 0.0, -2.277], [1.594, 2.761, -2.277], [-1.594, 2.761, -0.32], [0.0, 0.0, -0.32], [1.594, 2.761, -0.32], [-3.188, 3.682, 0.32], [3.188, 3.682, 0.32], [0.0, 3.682, 0.32], [-3.188, 3.682, 2.277], [3.188, 3.682, 2.277], [0.0, 3.682, 2.277], [-1.594, 2.761, 2.917], [0.0, 0.0, 2.917], [1.594, 2.761, 2.917], [-1.593, 2.764, 4.87], [0.001, 0.003, 4.873], [1.595, 2.764, 4.871], [-3.187, 3.681, 5.504], [3.191, 3.687, 5.504], [-0.003, 3.685, 5.503], [0.054, 3.647, 7.46], [3.129, 3.657, 7.461], [1.6, 0.988, 7.463], [1.593, 2.764, 8.124], [-0.0, 5.525, 8.05], [-1.594, 2.764, 8.075], [-0.002, 0.003, 9.922], [-1.593, 2.763, 9.962], [1.596, 2.77, 11.871], [-0.787, 1.375, 11.852], [-3.205, 2.768, 11.855], [-0.789, 4.162, 11.858], [0.806, 1.405, 14.091], [3.168, 2.77, 14.091], [0.805, 4.134, 14.092], [-1.596, 2.771, 14.074], [2.39, 1.389, 16.357], [-0.004, 2.772, 16.358], [-0.002, 0.011, 16.406], [-2.391, 1.393, 16.359], [-0.808, 1.389, 18.613], [-3.189, 2.781, 18.613], [1.591, 2.772, 18.574], [-0.792, 4.148, 18.614]]}, "structure_relaxed_in_r2scan": {"lattice_angstrom": [[4.783, 2.761, 0.0], [-4.783, 2.761, 0.0], [-1.589, -0.913, 36.217]], "species": ["Ta", "Ir", "Ir", "Ir", "Ir", "Ir", "Ir", "Ta", "N", "Ga", "Ga", "Ga", "N", "N", "Ga", "Ga", "Ga", "N", "N", "N", "Ga", "Ga", "Ga", "N", "N", "N", "Ga", "Ga", "Ga", "N", "N", "N", "Ga", "Ga", "Ga", "N", "N", "N", "Ga", "Ga", "Ga", "N", "N", "N", "Ga", "Ga", "Ga", "N", "N", "N", "Ga", "Ga", "Ga", "N", "N", "N", "Ga", "Ga", "Ta", "Ir", "Ir", "Ir", "Ir", "Ir", "Ir", "Ta", "Ir", "Ir", "Ta", "Ir", "Ir", "Ir", "Ta", "Ir"], "cartesian_positions_angstrom": [[-0.007, 3.68, -15.27], [0.001, 0.922, -15.384], [-2.407, 2.304, -15.385], [2.382, 2.294, -15.383], [-0.778, 5.074, -13.161], [-0.829, 2.31, -13.161], [1.585, 3.657, -13.158], [1.59, 0.923, -13.184], [1.596, 0.914, -10.165], [-0.033, 5.476, -10.73], [-1.54, 2.743, -10.733], [1.582, 2.805, -10.73], [3.192, 3.675, -10.03], [0.002, 3.675, -9.988], [-1.592, 0.917, -8.086], [0.002, 3.678, -8.068], [1.596, 0.916, -8.134], [1.6, 2.743, -7.466], [-1.607, 2.761, -7.466], [4.794, 2.768, -7.465], [-1.6, 2.761, -5.506], [0.006, 0.003, -5.506], [1.597, 2.753, -5.506], [-3.188, 3.68, -4.868], [3.189, 3.68, -4.877], [0.001, 3.68, -4.882], [-3.188, 3.682, -2.917], [3.188, 3.682, -2.917], [0.0, 3.682, -2.917], [-1.594, 2.761, -2.277], [0.0, 0.0, -2.277], [1.594, 2.761, -2.277], [-1.594, 2.761, -0.32], [0.0, 0.0, -0.32], [1.594, 2.761, -0.32], [-3.188, 3.682, 0.32], [3.188, 3.682, 0.32], [0.0, 3.682, 0.32], [-3.188, 3.682, 2.277], [3.188, 3.682, 2.277], [0.0, 3.682, 2.277], [-1.594, 2.761, 2.917], [0.0, 0.0, 2.917], [1.594, 2.761, 2.917], [-1.593, 2.762, 4.871], [0.001, 0.001, 4.876], [1.595, 2.762, 4.873], [-3.185, 3.679, 5.504], [3.192, 3.687, 5.504], [-0.004, 3.683, 5.504], [0.057, 3.645, 7.463], [3.129, 3.656, 7.463], [1.603, 0.99, 7.462], [1.596, 2.763, 8.128], [0.002, 5.525, 8.048], [-1.592, 2.764, 8.09], [0.007, 0.007, 9.909], [-1.589, 2.766, 9.968], [1.586, 2.766, 11.891], [-0.79, 1.365, 11.876], [-3.212, 2.766, 11.874], [-0.79, 4.17, 11.872], [0.808, 1.404, 14.108], [3.164, 2.772, 14.109], [0.801, 4.131, 14.109], [-1.597, 2.77, 14.026], [2.393, 1.38, 16.35], [-0.014, 2.766, 16.346], [-0.007, 0.008, 16.394], [-2.391, 1.398, 16.348], [-0.807, 1.397, 18.603], [-3.189, 2.771, 18.606], [1.592, 2.77, 18.55], [-0.802, 4.14, 18.601]]}}], "notes_on_the_results": {"notes": ["the search could add or remove atoms at the chemical potentials given, as if from a reservoir, and the interface energy includes what that gained; had the two crystals been their only source, with pure elements left over, the same cells would give 2.21 J/m², or less if those elements reacted in turn"]}, "run_times": ["structure search with the learned potential PET-MAD, 2 runs (74 to 132 atoms): 570 to 1,057 s each on 16 vCPUs (AMD EPYC).", "r²SCAN relaxation in our DFT code (74 atoms): 131 s on 16 vCPUs (AMD EPYC).", "r²SCAN single point in our DFT code (74 atoms): 163 s on 16 vCPUs (AMD EPYC)."]}